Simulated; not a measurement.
{"formula": "NiO", "space_group": "Fm-3m", "property": "a magnetic insulator's quasiparticle gap, and each spin's band edges", "method": {"name": "spin-polarised G₀W₀, starting from the crystal as relaxed in r²SCAN+U (U = 2.4 eV on Ni)", "program": "VASP 6.6.1; our DFT code", "settings": {"start": "r²SCAN"}, "as_run": ["G₀W₀ from r²SCAN, by VASP, on its structure and magnetic order from r²SCAN+U, with the screening's full dependence on frequency and without spin–orbit coupling or phonons. The runs for the basis's effect use VASP's spectral method. The d orbitals of Ni are filled as in the ground state, but neither r²SCAN nor G₀W₀ has a U.", "The shifts are those of like states in self-consistent r²SCAN+U, at the edges' k-points and others near them in energy. That run has a U of 4 eV, starts from the collinear filling of the d orbitals, and tries no other."], "by_quantity": ["band gap, least direct gap: G₀W₀ from r²SCAN", "band gap: G₀W₀ from r²SCAN with spin–orbit coupling"], "spin_orbit_shift_from": {"band gap": "r²SCAN+U"}, "in_general": "One step of many-body perturbation theory corrects each spin's band edges, in the ground state's magnetic order. Multiplets and phonons are left out, as is spin–orbit coupling unless named. Against 15 magnets' measured, mostly optical gaps, G₀W₀ from r²SCAN missed by 0.35 eV on average. From HSE06 it was near for Mn²⁺, and otherwise 0.8–1.8 eV too wide. In one more, nearly gapless in r²SCAN, both were far too narrow. Those tests didn't use the spectral method. VASP calculates every self-energy. Our own scripts extrapolate its results in mesh and basis, carry the basis's effect from state to state by a fit, interpolate between k-points, and add spin–orbit shifts from r²SCAN+U, or else PBEsol+U.", "caveats": ["In tests on several magnets, a second GW code with other pseudopotentials gave gaps up to 0.6 eV wider or narrower, which the stated numerical error doesn't cover."]}, "caution": "Some of these results are doubtful; see the notes after them.", "structure": {"cell": {"a": 4.183}, "sites": [["Ni", "4a", 0, 0, 0], ["O", "4b", 0.5, 0.5, 0.5]], "relaxed_in": "r²SCAN+U (U = 2.4 eV on Ni)", "starting_structure": "a measured one from the Crystallography Open Database"}, "values": {"band_gap_by_G₀W₀_from_r²SCAN_in_eV": 3.61, "least_direct_gap_within_one_spin_by_G₀W₀_from_r²SCAN_in_eV": 3.79, "splitting_of_the_conduction_edge_between_the_spins_by_G₀W₀_from_r²SCAN_in_eV": 0, "splitting_of_the_valence_edge_between_the_spins_by_G₀W₀_from_r²SCAN_in_eV": 0, "edges_in_opposite_spins_by_G₀W₀_from_r²SCAN": false, "band_gap_of_the_r²SCAN_run_from_which_G₀W₀_starts_in_eV": 2.31, "margin_from_the_conduction_edge_up_to_the_lowest_empty_d_level_by_G₀W₀_from_r²SCAN_in_eV": 0, "band_gap_by_G₀W₀_from_r²SCAN_with_spin–orbit_coupling_in_eV": 3.6, "splitting_of_the_conduction_edge_between_the_spins_by_G₀W₀_from_r²SCAN_with_spin–orbit_coupling_in_eV": 0, "margin_from_the_conduction_edge_up_to_the_lowest_empty_d_level_by_G₀W₀_from_r²SCAN_with_spin–orbit_coupling_in_eV": 0}, "notes_on_the_results": {"notes": ["G₀W₀ from r²SCAN, by VASP, on its structure and magnetic order from r²SCAN+U, with the screening's full dependence on frequency and without spin–orbit coupling or phonons. The runs for the basis's effect use VASP's spectral method. The d orbitals of Ni are filled as in the ground state, but neither r²SCAN nor G₀W₀ has a U.", "Band gap by G₀W₀: 3.61 eV, indirect. The least direct gap is 3.79 eV. That is in the zone of the magnetic cell, which is twice as large as the crystal's primitive cell and folds its bands.", "By their charge within the atoms' spheres, at the nearest k-points that were calculated, the states at the top are 88% Ni d, and those at the bottom 79% Ni d. In these runs r²SCAN's own gap is 2.31 eV, and these two states lie 2.44 eV apart in it. The electrons' permittivity ε∞, in the RPA on r²SCAN's orbitals, is 7.4 on the finest mesh, and 5.5 on the one before. The quasiparticles' weights Z are 0.65 at the top and 0.66 at the bottom.", "Convergence: meshes of 16 and 32 k-points, with the screening and the empty bands cut off at 100 eV, put the two edge states 4.03 eV apart. Extrapolating the mesh changes that by +0.08 eV, and extrapolating the basis by −0.50 eV. These steps are numerical, and only their sum is G₀W₀'s gap. The basis's effect was found on a coarse mesh, with cutoffs of up to 400 eV, and carried to these states by a fit on their orbitals. The gap's numerical error is about ±0.23 eV, mostly from interpolating between the mesh's k-points.", "With spin–orbit coupling and the spins along c, the gap is 3.60 eV. The shifts are those of like states in self-consistent r²SCAN+U, at the edges' k-points and others near them in energy. That run has a U of 4 eV, starts from the collinear filling of the d orbitals, and tries no other.", "The G₀W₀ runs for the basis's effect find the self-energy by VASP's spectral method (LSPECTRALGW), in its stock build. An s-like level and one that is mostly Ni d lie within G₀W₀'s numerical error (about ±0.23 eV) of each other at the conduction bottom, so which is the lower isn't settled."], "on_the_method": {"caveats": ["Its least direct gap is in the zone of its magnetic cell, which is larger than the crystal's primitive cell and folds its bands, so an indirect gap can appear direct.", "The gap's numerical error is about ±0.23 eV, mostly from interpolating between the mesh's k-points."], "uncertainty_of_the_calculation": {"band gap": "0.23 eV"}}}, "run_times": {"this_calculation": ["Our DFT code, r²SCAN+U single point with band energies (4 atoms, 1,323 k-points, bands at 4 k-points, spin-polarised): 16 s on 4 vCPUs (Intel Xeon)."]}}